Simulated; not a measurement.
{"material": "TiC on CdZnTe₂(001)", "family": "semiconductors under one contact", "design": {"semiconductor": "CdZnTe2", "face": "(001)", "contact": "TiC"}, "name": "TiC on CdZnTe₂(001)", "semiconductor": "CdZnTe2", "semiconductor_face": "(001)", "contact": "TiC", "contact_structure": "rock salt", "contact_space_group": "Fm-3m", "spin": "none, so any magnetic order is left out", "terminating_element": null, "segregated_element": null, "method": "Periodic cells of alternating semiconductor and contact, each with two interfaces and its own orientation of the contact, which takes the strain. The learned potential PET-MAD chose each cell's endings and arrangement. Our DFT code then relaxed all but the semiconductor's middle in r²SCAN (PAW, 480 eV). A barrier joins r²SCAN's Fermi level to the bulk's HSE06 band edges through the electrostatic potential in that middle, with spin–orbit coupling in the valence edge. It and the interface energy are means of the cell's two interfaces. The interface energy is against the bulk semiconductor and the strained contact, whose strain energy is the learned potential's, at the chemical potentials given, which are in the middle of any range that is left free, and against the pure element for any added atoms. That with no reservoir has each cell at the potentials that favour it least, of those that the two crystals allow with the difference between the two mixed elements held as given. A relaxation has settled once its forces are under 0.12 eV/Å and the next step promises under 0.03 eV, or once they are under 0.35 eV/Å and two steps have gained under 0.03 eV.", "check_against_measurements": {"summary": "The calculated electron barriers were compared with 84 published values, for cleanly laid metals and a few silicides on 16 semiconductors, and their difference between two semiconductors under one contact was 0.42 eV off (root mean square), or 0.38 eV without two partly finished cases. Diamond, SiC, GaN and ZnO were then set aside, as their barriers had been 0.6 to 1.2 eV off in separate checks of changing the contact, and on the other eleven it was 0.30 eV off, against 0.58 eV for predicting none, with barriers that were 0.16 eV too low on average, and nearly 0.4 eV on ZnS, ZnTe and CdTe. The difference between two contacts on one III–V crystal was worse than predicting none, and so was that between two nitrides or other such compounds on Si or Ge. On Ge, counting a later comparison, six of the seven contacts that were calculated under 0.35 eV measure 0.49 to 0.60. The ordered alloys, InAs, GaSb, AlSb, AlP, BP, BAs, BeTe, CdSe, the polar faces of CdS, compound contacts on any of these but Si and Ge, hole barriers, interface energies and the effect of changing the face are unchecked.", "properties": {"electron barrier": {"bar": "missed, with an error in a change of 0.42 eV, against a bar of 0.40 and 1.50 for predicting no change, once two partly finished cases are counted", "least_change_taken_as_resolved": "0.45 eV"}}, "failed": {"a barrier's change between two contacts on one III–V crystal": "an error in a change of 0.22 eV, against a bar of 0.40 and 0.17 for predicting no change", "a barrier's change between two nitrides or other such compounds on Si or Ge": "an error in a change of 0.36 eV, against a bar of 0.40 and 0.26 for predicting no change"}}, "notes": ["every interface is clean and at 0 K; the search lets the outer 3 to 4 Å of each crystal mix, which for a reactive metal can take up most or all of the contact, as that may be only 11 Å thick", "the search is short and can miss the lowest arrangement, and the barriers have no image lowering or band bending", "the k-mesh is shifted to leave out the zone's centre, so states at a band's very edge aren't sampled; a negative barrier means that the Fermi level lies in the band, and its size is rough", "VASP supplied the band edges' small steps from the k-mesh to the true extrema, and the spin–orbit shift", "the two mixed elements' chemical potentials differ as the energies of formation of CdTe and ZnTe do, or as nearly as the contact allows", "CdZnTe₂ is an ordered crystal, which stands for the alloy with equal parts", "a parent compound's calculated gap is 0.2 to 0.4 eV too narrow, so this crystal's is probably narrower than the real alloy's"], "caution": "Some of these results are doubtful; see the notes after them.", "electron_barrier_eV": 0.53, "hole_barrier_eV": 0.94, "hse06_band_gap_eV": 1.48, "interface_energy_J_per_m2": 1.23, "interface_energy_with_no_reservoir_J_per_m2": 2.46, "values_are": "means over the cells", "cells_without_a_result": 0, "barrier_standard_error_eV": 0.2, "barrier_standard_error_is": "from the difference between a cell's two interfaces", "chemical_potentials_against_the_elements_eV": {"Cd": -0.56, "Zn": -0.56, "Te": -0.56, "Ti": -1.04, "C": -1.04}, "cells": [{"contact_face": "(100)", "contact_strains_percent": [3.2, 3.2], "area_angstrom2": 39.9, "formula": "C23Cd8Te19Ti28Zn8", "electron_barrier_eV": 0.3, "hole_barrier_eV": 1.17, "interface_energy_J_per_m2": 1.27, "k_mesh": [4, 4, 1], "largest_force_eV_per_angstrom": 0.1, "relaxation_settled": true, "thickest_mixed_layer_angstrom": 0.0, "contact_atoms": 51, "contact_atoms_over_3.6_angstrom_from_the_semiconductors": 40, "structure_from_the_learned_potential": {"lattice_angstrom": [[4.468, 4.468, 0.0], [-4.468, 4.468, 0.0], [1.143, -1.1, 42.186]], "species": ["Ti", "Ti", "Ti", "Ti", "C", "C", "C", "C", "Ti", "Ti", "Ti", "Ti", "C", "C", "Te", "Te", "Cd", "Cd", "Te", "Te", "Zn", "Zn", "Te", "Te", "Cd", "Cd", "Te", "Te", "Zn", "Zn", "Te", "Te", "Cd", "Cd", "Te", "Te", "Zn", "Zn", "Te", "Te", "Cd", "Cd", "Te", "Te", "Zn", "Zn", "Te", "Te", "Te", "C", "Ti", "Ti", "Ti", "Ti", "C", "C", "C", "C", "Ti", "Ti", "Ti", "Ti", "Ti", "C", "Ti", "C", "Ti", "C", "Ti", "C", "Ti", "C", "Ti", "C", "Ti", "C", "Ti", "C", "Ti", "C", "Ti", "C", "Ti", "C", "Ti", "C"], "cartesian_positions_angstrom": [[-1.126, 3.329, -16.768], [1.096, 5.552, -16.766], [1.113, 1.098, -16.697], [3.325, 3.312, -16.696], [1.125, 7.769, -16.613], [3.312, 5.577, -16.612], [-1.111, 5.536, -16.581], [1.082, 3.343, -16.581], [3.475, 5.42, -14.612], [0.961, 7.927, -14.61], [1.246, 3.168, -14.529], [-1.277, 5.711, -14.526], [3.36, 3.347, -14.517], [1.078, 1.068, -14.517], [1.138, 5.53, -13.024], [-1.168, 3.352, -13.026], [2.24, 2.203, -11.75], [-2.236, 2.243, -10.374], [0.262, 2.205, -9.329], [-0.264, 6.734, -9.325], [0.001, 0.002, -7.808], [0.002, 4.468, -7.846], [2.234, 4.468, -6.376], [-2.234, 4.468, -6.376], [2.234, 2.234, -4.653], [2.234, 6.702, -4.653], [0.0, 6.702, -2.929], [0.0, 2.234, -2.929], [0.0, 0.0, -1.464], [0.0, 4.468, -1.464], [2.234, 4.468, 0.0], [-2.234, 4.468, 0.0], [2.234, 2.234, 1.724], [2.234, 6.702, 1.724], [0.0, 6.702, 3.447], [0.0, 2.234, 3.447], [0.0, 0.0, 4.912], [0.0, 4.468, 4.912], [2.234, 4.468, 6.376], [-2.234, 4.468, 6.376], [2.288, 2.234, 8.074], [2.197, 6.702, 8.075], [0.006, 2.222, 9.765], [0.006, 6.69, 9.886], [0.006, 4.389, 11.238], [0.007, 0.053, 11.238], [-2.229, 4.458, 12.824], [2.237, 4.461, 12.825], [0.005, 2.225, 13.933], [0.007, 6.691, 14.814], [-2.014, 6.689, 14.879], [2.03, 6.694, 14.883], [0.013, 4.675, 14.94], [0.01, 8.71, 14.94], [-2.238, 6.691, 16.909], [-2.214, 2.224, 16.91], [0.007, 8.933, 16.926], [0.008, 4.45, 16.926], [0.008, 2.225, 17.012], [0.006, 6.693, 17.042], [-2.225, 4.459, 17.081], [2.242, 4.458, 17.081], [2.24, 6.693, 19.121], [0.008, 6.691, 19.12], [0.008, 8.922, 19.128], [2.242, 4.457, 19.098], [0.009, 4.464, 19.129], [-2.226, 4.457, 19.097], [-2.222, 6.693, 19.121], [0.009, 2.223, 19.078], [2.243, 4.458, 21.256], [0.01, 4.454, 21.255], [0.01, 6.693, 21.249], [-2.228, 6.692, 21.253], [0.01, 2.225, 21.246], [2.246, 6.69, 21.25], [-2.224, 4.459, 21.248], [0.008, 8.927, 21.253], [-2.211, 6.679, 23.378], [0.012, 2.223, 23.413], [-0.003, 4.471, 23.378], [-2.224, 4.456, 23.396], [0.024, 8.913, 23.378], [2.241, 4.454, 23.415], [2.231, 6.705, 23.377], [0.009, 6.689, 23.399]]}, "structure_relaxed_in_r2scan": {"lattice_angstrom": [[4.468, 4.468, 0.0], [-4.468, 4.468, 0.0], [1.141, -1.097, 42.208]], "species": ["Ti", "Ti", "Ti", "Ti", "C", "C", "C", "C", "Ti", "Ti", "Ti", "Ti", "C", "C", "Te", "Te", "Cd", "Cd", "Te", "Te", "Zn", "Zn", "Te", "Te", "Cd", "Cd", "Te", "Te", "Zn", "Zn", "Te", "Te", "Cd", "Cd", "Te", "Te", "Zn", "Zn", "Te", "Te", "Cd", "Cd", "Te", "Te", "Zn", "Zn", "Te", "Te", "Te", "C", "Ti", "Ti", "Ti", "Ti", "C", "C", "C", "C", "Ti", "Ti", "Ti", "Ti", "Ti", "C", "Ti", "C", "Ti", "C", "Ti", "C", "Ti", "C", "Ti", "C", "Ti", "C", "Ti", "C", "Ti", "C", "Ti", "C", "Ti", "C", "Ti", "C"], "cartesian_positions_angstrom": [[-1.12, 3.33, -16.781], [1.09, 5.546, -16.779], [1.111, 1.096, -16.701], [3.327, 3.314, -16.7], [1.131, 7.761, -16.611], [3.308, 5.583, -16.611], [-1.114, 5.541, -16.594], [1.084, 3.336, -16.593], [3.474, 5.431, -14.592], [0.963, 7.913, -14.592], [1.236, 3.174, -14.524], [-1.267, 5.704, -14.525], [3.359, 3.356, -14.531], [1.079, 1.053, -14.531], [1.163, 5.517, -13.052], [-1.19, 3.361, -13.062], [2.231, 2.212, -11.807], [-2.236, 2.236, -10.431], [0.251, 2.206, -9.303], [-0.254, 6.736, -9.302], [-0.0, 0.004, -7.819], [-0.0, 4.47, -7.86], [2.234, 4.468, -6.376], [-2.234, 4.468, -6.376], [2.234, 2.234, -4.653], [2.234, 6.702, -4.653], [0.0, 6.702, -2.929], [0.0, 2.234, -2.929], [0.0, 0.0, -1.464], [0.0, 4.468, -1.464], [2.234, 4.468, 0.0], [-2.234, 4.468, 0.0], [2.234, 2.234, 1.724], [2.234, 6.702, 1.724], [0.0, 6.702, 3.447], [0.0, 2.234, 3.447], [0.0, 0.0, 4.912], [0.0, 4.468, 4.912], [2.234, 4.468, 6.376], [-2.234, 4.468, 6.376], [2.289, 2.234, 8.079], [2.187, 6.702, 8.08], [0.004, 2.225, 9.709], [0.003, 6.694, 9.85], [0.006, 4.394, 11.204], [0.007, 0.053, 11.205], [-2.229, 4.458, 12.712], [2.237, 4.462, 12.707], [0.008, 2.225, 13.945], [0.008, 6.691, 14.838], [-1.999, 6.693, 14.886], [2.016, 6.694, 14.888], [0.015, 4.691, 14.952], [0.008, 8.692, 14.952], [-2.236, 6.692, 16.948], [-2.215, 2.226, 16.949], [0.009, 8.934, 16.964], [0.009, 4.451, 16.963], [0.009, 2.225, 17.066], [0.01, 6.693, 17.098], [-2.226, 4.458, 17.108], [2.243, 4.458, 17.105], [2.242, 6.691, 19.161], [0.009, 6.692, 19.144], [0.009, 8.922, 19.168], [2.242, 4.458, 19.128], [0.008, 4.463, 19.169], [-2.225, 4.459, 19.127], [-2.223, 6.692, 19.162], [0.009, 2.225, 19.109], [2.242, 4.457, 21.274], [0.013, 4.455, 21.276], [0.009, 6.692, 21.277], [-2.23, 6.695, 21.276], [0.011, 2.226, 21.268], [2.248, 6.689, 21.275], [-2.225, 4.458, 21.276], [0.007, 8.931, 21.276], [-2.209, 6.679, 23.382], [0.011, 2.226, 23.431], [-0.006, 4.471, 23.384], [-2.226, 4.456, 23.418], [0.026, 8.912, 23.382], [2.242, 4.457, 23.434], [2.226, 6.706, 23.38], [0.011, 6.694, 23.42]]}}, {"contact_face": "(110)", "contact_strains_percent": [3.2, -2.7], "area_angstrom2": 79.8, "formula": "C47Cd16Te38Ti54Zn16", "electron_barrier_eV": 0.68, "hole_barrier_eV": 0.8, "interface_energy_J_per_m2": 1.2, "rough_electron_barriers_at_the_semiconductors_upper_and_lower_faces_from_the_field_in_its_middle_eV": [0.55, 0.8], "depth_of_the_deepest_atom_whose_bonding_differs_from_the_bulks_angstrom": 3.4, "k_mesh": [4, 4, 1], "largest_force_eV_per_angstrom": 0.106, "relaxation_settled": true, "thickest_mixed_layer_angstrom": 0.0, "contact_atoms": 101, "contact_atoms_over_3.6_angstrom_from_the_semiconductors": 76, "structure_from_the_learned_potential": {"lattice_angstrom": [[8.936, 0.0, 0.0], [0.0, 8.936, 0.0], [0.881, -0.939, 41.981]], "species": ["Ti", "C", "Ti", "Ti", "Ti", "Ti", "C", "C", "C", "Ti", "C", "C", "Ti", "Ti", "Ti", "Ti", "Ti", "Ti", "C", "C", "C", "C", "C", "C", "Ti", "Ti", "Ti", "C", "Ti", "Ti", "C", "Ti", "Te", "Te", "Te", "Cd", "Te", "Te", "Cd", "Cd", "Cd", "Te", "Te", "Te", "Te", "Zn", "Zn", "Zn", "Zn", "Te", "Te", "Te", "Te", "Cd", "Cd", "Cd", "Cd", "Te", "Te", "Te", "Te", "Zn", "Zn", "Zn", "Zn", "Te", "Te", "Te", "Te", "Cd", "Cd", "Cd", "Cd", "Te", "Te", "Te", "Te", "Zn", "Zn", "Zn", "Zn", "Te", "Te", "Te", "Te", "Cd", "Cd", "Cd", "Cd", "Te", "Te", "Te", "Te", "Zn", "Zn", "Zn", "Zn", "Te", "Te", "Te", "Te", "Te", "Ti", "Ti", "Ti", "C", "Ti", "C", "C", "Ti", "Ti", "C", "C", "C", "C", "C", "C", "Ti", "Ti", "Ti", "Ti", "Ti", "Ti", "C", "Ti", "Ti", "C", "C", "C", "C", "Ti", "Ti", "C", "Ti", "Ti", "Ti", "Ti", "Ti", "Ti", "Ti", "Ti", "C", "C", "C", "C", "C", "C", "Ti", "Ti", "Ti", "Ti", "Ti", "Ti", "C", "C", "C", "C", "C", "C", "Ti", "Ti", "Ti", "Ti", "Ti", "Ti", "C", "C", "C", "C", "C", "C"], "cartesian_positions_angstrom": [[5.836, 5.988, -17.631], [8.056, 8.948, -17.608], [5.803, 3.0, -17.63], [1.368, 3.004, -17.62], [1.331, 5.994, -17.615], [5.82, 8.96, -17.622], [8.054, 3.017, -17.606], [3.58, 5.984, -17.596], [3.583, 8.985, -17.588], [1.352, 8.963, -17.607], [8.051, 5.99, -17.592], [3.582, 3.002, -17.582], [8.056, 7.478, -16.229], [3.581, 1.514, -16.211], [8.062, 1.543, -16.192], [3.582, 7.437, -16.174], [3.576, 4.555, -16.164], [8.05, 4.447, -16.165], [5.841, 1.492, -16.037], [1.35, 1.498, -16.001], [5.797, 7.483, -16.014], [1.357, 7.496, -15.969], [5.806, 4.485, -15.978], [1.356, 4.51, -15.949], [5.958, 8.973, -14.653], [6.005, 2.988, -14.624], [5.596, 5.961, -14.613], [8.054, 3.096, -14.608], [1.162, 3.011, -14.606], [1.234, 8.979, -14.576], [3.589, 6.046, -14.58], [1.585, 6.003, -14.549], [7.906, 7.061, -13.424], [3.672, 1.23, -13.393], [8.044, 1.461, -13.207], [3.604, 5.89, -12.209], [5.885, 4.304, -12.201], [1.214, 4.397, -12.179], [1.468, 7.94, -11.695], [6.833, 6.282, -10.292], [2.281, 2.356, -10.366], [4.273, 6.741, -9.392], [0.33, 6.767, -9.233], [8.674, 2.152, -9.365], [4.773, 2.206, -9.352], [-0.008, 0.067, -7.798], [0.028, 4.302, -7.837], [4.451, 0.075, -7.847], [4.449, 4.406, -7.89], [6.702, 8.936, -6.376], [6.702, 4.468, -6.376], [2.234, 0.0, -6.376], [2.234, 4.468, -6.376], [6.702, 6.702, -4.653], [6.702, 2.234, -4.653], [2.234, 6.702, -4.653], [2.234, 2.234, -4.653], [8.936, 6.702, -2.929], [0.0, 2.234, -2.929], [4.468, 6.702, -2.929], [4.468, 2.234, -2.929], [0.0, 0.0, -1.464], [0.0, 4.468, -1.464], [4.468, 0.0, -1.464], [4.468, 4.468, -1.464], [6.702, 8.936, 0.0], [6.702, 4.468, 0.0], [2.234, 0.0, 0.0], [2.234, 4.468, 0.0], [6.702, 6.702, 1.724], [6.702, 2.234, 1.724], [2.234, 6.702, 1.724], [2.234, 2.234, 1.724], [8.936, 6.702, 3.447], [0.0, 2.234, 3.447], [4.468, 6.702, 3.447], [4.468, 2.234, 3.447], [0.0, 0.0, 4.912], [0.0, 4.468, 4.912], [4.468, 0.0, 4.912], [4.468, 4.468, 4.912], [6.702, 8.936, 6.376], [6.702, 4.468, 6.376], [2.234, 0.0, 6.376], [2.234, 4.468, 6.376], [6.694, 6.701, 8.14], [6.709, 2.234, 8.05], [2.256, 6.701, 8.14], [2.246, 2.234, 8.049], [0.008, 2.202, 9.716], [4.475, 2.265, 9.733], [0.005, 6.687, 9.903], [4.473, 6.69, 9.947], [8.939, 4.364, 11.239], [4.477, 0.119, 11.261], [8.943, 0.052, 11.289], [4.473, 4.365, 11.374], [2.226, 0.335, 12.742], [6.724, 0.332, 12.739], [2.158, 4.108, 12.766], [6.783, 4.108, 12.769], [4.46, 6.872, 14.031], [1.922, 2.105, 15.05], [7.005, 2.105, 15.051], [1.982, 7.99, 15.198], [8.931, 2.154, 15.184], [6.941, 7.99, 15.198], [8.93, 7.892, 15.217], [4.464, 5.048, 15.247], [2.451, 5.084, 15.271], [6.478, 5.084, 15.271], [6.663, 0.591, 16.488], [2.261, 0.591, 16.489], [2.243, 3.554, 16.541], [6.683, 3.553, 16.541], [2.216, 6.541, 16.659], [6.71, 6.542, 16.658], [8.93, 0.576, 16.66], [4.463, 3.625, 16.776], [8.931, 3.504, 16.775], [8.931, 6.588, 16.809], [4.463, 0.562, 16.804], [4.463, 6.514, 16.857], [4.463, 2.049, 18.152], [6.697, 2.062, 18.18], [2.231, 2.062, 18.182], [8.931, 2.071, 18.182], [4.463, 8.061, 18.201], [4.463, 5.031, 18.224], [8.931, 8.028, 18.215], [6.708, 8.037, 18.227], [2.22, 8.036, 18.229], [8.931, 5.034, 18.221], [6.736, 5.047, 18.243], [2.192, 5.047, 18.244], [8.934, 0.585, 19.743], [4.465, 0.586, 19.774], [8.934, 3.551, 19.771], [4.464, 3.553, 19.773], [8.934, 6.539, 19.786], [4.464, 6.537, 19.79], [6.698, 6.54, 19.745], [2.23, 6.54, 19.746], [6.698, 0.587, 19.729], [2.23, 0.588, 19.731], [6.695, 3.545, 19.732], [2.233, 3.546, 19.734], [6.705, 2.069, 21.28], [2.227, 2.07, 21.284], [6.697, 5.043, 21.29], [2.234, 5.044, 21.294], [6.704, 8.029, 21.291], [2.228, 8.031, 21.295], [4.464, 8.028, 21.291], [8.933, 8.028, 21.291], [4.464, 2.069, 21.289], [8.933, 2.067, 21.288], [4.463, 5.044, 21.293], [8.933, 5.042, 21.291], [4.464, 3.557, 22.813], [8.935, 3.557, 22.808], [4.463, 6.541, 22.81], [8.936, 6.539, 22.8], [4.465, 0.582, 22.801], [8.936, 0.58, 22.806], [2.231, 0.581, 22.843], [6.7, 0.579, 22.835], [2.231, 3.559, 22.848], [6.698, 3.556, 22.839], [2.234, 6.533, 22.843], [6.696, 6.53, 22.836]]}, "structure_relaxed_in_r2scan": {"lattice_angstrom": [[8.936, 0.0, 0.0], [0.0, 8.936, 0.0], [0.871, -0.961, 41.972]], "species": ["Ti", "C", "Ti", "Ti", "Ti", "Ti", "C", "C", "C", "Ti", "C", "C", "Ti", "Ti", "Ti", "Ti", "Ti", "Ti", "C", "C", "C", "C", "C", "C", "Ti", "Ti", "Ti", "C", "Ti", "Ti", "C", "Ti", "Te", "Te", "Te", "Cd", "Te", "Te", "Cd", "Cd", "Cd", "Te", "Te", "Te", "Te", "Zn", "Zn", "Zn", "Zn", "Te", "Te", "Te", "Te", "Cd", "Cd", "Cd", "Cd", "Te", "Te", "Te", "Te", "Zn", "Zn", "Zn", "Zn", "Te", "Te", "Te", "Te", "Cd", "Cd", "Cd", "Cd", "Te", "Te", "Te", "Te", "Zn", "Zn", "Zn", "Zn", "Te", "Te", "Te", "Te", "Cd", "Cd", "Cd", "Cd", "Te", "Te", "Te", "Te", "Zn", "Zn", "Zn", "Zn", "Te", "Te", "Te", "Te", "Te", "Ti", "Ti", "Ti", "C", "Ti", "C", "C", "Ti", "Ti", "C", "C", "C", "C", "C", "C", "Ti", "Ti", "Ti", "Ti", "Ti", "Ti", "C", "Ti", "Ti", "C", "C", "C", "C", "Ti", "Ti", "C", "Ti", "Ti", "Ti", "Ti", "Ti", "Ti", "Ti", "Ti", "C", "C", "C", "C", "C", "C", "Ti", "Ti", "Ti", "Ti", "Ti", "Ti", "C", "C", "C", "C", "C", "C", "Ti", "Ti", "Ti", "Ti", "Ti", "Ti", "C", "C", "C", "C", "C", "C"], "cartesian_positions_angstrom": [[5.845, 6.002, -17.69], [8.069, 8.969, -17.654], [5.81, 3.018, -17.691], [1.384, 3.025, -17.686], [1.342, 6.007, -17.676], [5.83, 8.984, -17.686], [8.068, 3.042, -17.653], [3.592, 6.01, -17.616], [3.597, 9.006, -17.614], [1.364, 8.985, -17.667], [8.065, 6.017, -17.63], [3.593, 3.012, -17.628], [8.061, 7.494, -16.282], [3.598, 1.545, -16.251], [8.066, 1.568, -16.246], [3.602, 7.462, -16.202], [3.587, 4.56, -16.216], [8.062, 4.462, -16.227], [5.868, 1.517, -16.084], [1.343, 1.518, -16.034], [5.823, 7.502, -16.047], [1.364, 7.51, -15.995], [5.812, 4.497, -16.019], [1.37, 4.52, -15.99], [6.088, 8.97, -14.687], [6.008, 2.992, -14.674], [5.61, 5.971, -14.661], [8.058, 3.126, -14.686], [1.166, 3.024, -14.654], [1.148, 8.967, -14.619], [3.596, 6.034, -14.638], [1.591, 6.009, -14.598], [7.891, 7.073, -13.459], [3.704, 0.965, -13.518], [8.079, 1.54, -13.179], [3.574, 5.945, -12.259], [5.822, 4.326, -12.247], [1.238, 4.364, -12.207], [1.452, 7.872, -11.726], [6.819, 6.23, -10.333], [2.24, 2.456, -10.272], [4.276, 6.742, -9.374], [0.297, 6.759, -9.226], [8.626, 2.155, -9.339], [4.76, 2.192, -9.371], [-0.01, 0.059, -7.793], [0.02, 4.31, -7.826], [4.452, 0.079, -7.843], [4.454, 4.399, -7.903], [6.702, 8.936, -6.376], [6.702, 4.468, -6.376], [2.234, 0.0, -6.376], [2.234, 4.468, -6.376], [6.702, 6.702, -4.653], [6.702, 2.234, -4.653], [2.234, 6.702, -4.653], [2.234, 2.234, -4.653], [8.936, 6.702, -2.929], [0.0, 2.234, -2.929], [4.468, 6.702, -2.929], [4.468, 2.234, -2.929], [0.0, 0.0, -1.464], [0.0, 4.468, -1.464], [4.468, 0.0, -1.464], [4.468, 4.468, -1.464], [6.702, 8.936, 0.0], [6.702, 4.468, 0.0], [2.234, 0.0, 0.0], [2.234, 4.468, 0.0], [6.702, 6.702, 1.724], [6.702, 2.234, 1.724], [2.234, 6.702, 1.724], [2.234, 2.234, 1.724], [8.936, 6.702, 3.447], [0.0, 2.234, 3.447], [4.468, 6.702, 3.447], [4.468, 2.234, 3.447], [0.0, 0.0, 4.912], [0.0, 4.468, 4.912], [4.468, 0.0, 4.912], [4.468, 4.468, 4.912], [6.702, 8.936, 6.376], [6.702, 4.468, 6.376], [2.234, 0.0, 6.376], [2.234, 4.468, 6.376], [6.694, 6.701, 8.148], [6.699, 2.234, 8.051], [2.244, 6.701, 8.147], [2.24, 2.234, 8.051], [0.001, 2.203, 9.723], [4.469, 2.268, 9.738], [0.001, 6.698, 9.917], [4.468, 6.703, 9.938], [8.936, 4.369, 11.248], [4.47, 0.124, 11.278], [8.937, 0.066, 11.314], [4.468, 4.381, 11.366], [2.228, 0.342, 12.754], [6.711, 0.34, 12.754], [2.161, 4.118, 12.757], [6.774, 4.117, 12.756], [4.466, 6.849, 14.037], [1.939, 2.109, 15.071], [6.998, 2.109, 15.071], [1.999, 7.994, 15.217], [8.936, 2.165, 15.228], [6.934, 7.993, 15.217], [8.934, 7.909, 15.247], [4.466, 5.042, 15.28], [2.449, 5.061, 15.276], [6.482, 5.061, 15.274], [6.667, 0.592, 16.495], [2.266, 0.591, 16.497], [2.242, 3.558, 16.557], [6.693, 3.558, 16.555], [2.214, 6.534, 16.646], [6.719, 6.533, 16.646], [8.935, 0.582, 16.695], [4.466, 3.601, 16.798], [8.936, 3.506, 16.807], [8.935, 6.589, 16.826], [4.467, 0.58, 16.805], [4.466, 6.512, 16.871], [4.467, 2.04, 18.165], [6.7, 2.066, 18.233], [2.236, 2.066, 18.234], [8.934, 2.073, 18.195], [4.467, 8.066, 18.194], [4.467, 5.032, 18.218], [8.936, 8.026, 18.22], [6.706, 8.036, 18.253], [2.227, 8.036, 18.254], [8.935, 5.044, 18.22], [6.742, 5.047, 18.267], [2.191, 5.047, 18.268], [8.937, 0.582, 19.756], [4.466, 0.584, 19.779], [8.936, 3.552, 19.774], [4.466, 3.556, 19.779], [8.936, 6.546, 19.776], [4.467, 6.535, 19.794], [6.697, 6.539, 19.733], [2.236, 6.539, 19.735], [6.702, 0.587, 19.714], [2.233, 0.588, 19.717], [6.698, 3.548, 19.722], [2.236, 3.549, 19.725], [6.696, 2.067, 21.265], [2.237, 2.069, 21.269], [6.708, 5.047, 21.27], [2.226, 5.048, 21.273], [6.698, 8.024, 21.273], [2.238, 8.025, 21.277], [4.465, 8.021, 21.273], [8.936, 8.03, 21.267], [4.467, 2.074, 21.27], [8.936, 2.068, 21.266], [4.466, 5.047, 21.27], [8.935, 5.042, 21.272], [4.466, 3.558, 22.771], [8.934, 3.552, 22.762], [4.466, 6.535, 22.774], [8.937, 6.54, 22.758], [4.466, 0.58, 22.763], [8.938, 0.578, 22.76], [2.235, 0.58, 22.813], [6.7, 0.579, 22.802], [2.234, 3.558, 22.814], [6.698, 3.557, 22.804], [2.238, 6.533, 22.816], [6.696, 6.529, 22.804]]}}, {"contact_face": "(110)", "contact_strains_percent": [3.2, -2.7], "area_angstrom2": 79.8, "formula": "C46Cd16Te37Ti55Zn16", "electron_barrier_eV": 0.62, "hole_barrier_eV": 0.86, "interface_energy_J_per_m2": 1.22, "rough_electron_barriers_at_the_semiconductors_upper_and_lower_faces_from_the_field_in_its_middle_eV": [0.02, 1.22], "depth_of_the_deepest_atom_whose_bonding_differs_from_the_bulks_angstrom": 3.5, "k_mesh": [4, 2, 1], "largest_force_eV_per_angstrom": 0.059, "relaxation_settled": true, "thickest_mixed_layer_angstrom": 0.0, "contact_atoms": 101, "contact_atoms_over_3.6_angstrom_from_the_semiconductors": 73, "structure_from_the_learned_potential": {"lattice_angstrom": [[4.468, 4.468, 0.0], [-8.936, 8.936, 0.0], [2.576, 0.241, 41.903]], "species": ["Ti", "Ti", "Ti", "Ti", "Ti", "Ti", "C", "C", "C", "C", "C", "C", "Ti", "Ti", "Ti", "Ti", "Ti", "Ti", "C", "C", "C", "C", "C", "C", "Ti", "Ti", "Ti", "Ti", "C", "Ti", "Ti", "Te", "Te", "Te", "Cd", "Te", "Te", "Cd", "Cd", "Cd", "Te", "Te", "Te", "Te", "Zn", "Zn", "Zn", "Zn", "Te", "Te", "Te", "Te", "Cd", "Cd", "Cd", "Cd", "Te", "Te", "Te", "Te", "Zn", "Zn", "Zn", "Zn", "Te", "Te", "Te", "Te", "Cd", "Cd", "Cd", "Cd", "Te", "Te", "Te", "Te", "Zn", "Zn", "Zn", "Zn", "Te", "Te", "Te", "Te", "Cd", "Cd", "Cd", "Cd", "Te", "Te", "Te", "Te", "Zn", "Zn", "Zn", "Zn", "Te", "Te", "Te", "Te", "Ti", "C", "C", "Ti", "Ti", "Ti", "Ti", "Ti", "Ti", "C", "C", "C", "C", "C", "C", "Ti", "C", "Ti", "Ti", "Ti", "Ti", "Ti", "C", "C", "C", "C", "C", "C", "Ti", "Ti", "Ti", "Ti", "Ti", "Ti", "Ti", "Ti", "Ti", "Ti", "Ti", "Ti", "C", "C", "C", "C", "C", "C", "Ti", "Ti", "Ti", "Ti", "Ti", "Ti", "C", "C", "C", "C", "C", "C", "Ti", "Ti", "Ti", "Ti", "Ti", "Ti", "C", "C", "C", "C", "C", "C"], "cartesian_positions_angstrom": [[-5.831, 7.662, -17.844], [-2.827, 4.671, -17.844], [2.353, 3.909, -17.825], [-3.58, 9.874, -17.826], [0.127, 1.687, -17.816], [-0.628, 6.913, -17.81], [-2.087, 8.406, -17.767], [0.87, 5.405, -17.788], [-4.336, 6.155, -17.796], [-1.364, 3.172, -17.786], [-5.09, 11.365, -17.779], [-7.325, 9.128, -17.778], [1.978, 6.512, -16.466], [-6.217, 10.256, -16.423], [-3.98, 12.475, -16.425], [-0.245, 4.286, -16.416], [-3.24, 7.247, -16.389], [-0.921, 9.579, -16.367], [-4.719, 8.786, -16.224], [-1.712, 5.787, -16.212], [1.228, 2.776, -16.195], [-2.492, 10.982, -16.152], [0.504, 7.984, -16.114], [3.455, 5.041, -16.116], [-3.67, 9.872, -14.86], [-5.76, 7.609, -14.838], [2.297, 3.919, -14.821], [-2.925, 4.741, -14.814], [-4.364, 6.179, -14.794], [0.128, 1.659, -14.796], [-0.555, 6.79, -14.784], [-0.337, 4.194, -13.532], [-3.098, 7.431, -13.449], [-6.186, 10.206, -13.434], [-3.698, 12.289, -13.31], [0.352, 8.206, -12.532], [3.172, 5.024, -12.385], [-6.424, 6.618, -11.375], [2.369, 2.641, -10.699], [2.02, 6.995, -10.5], [-4.329, 6.657, -9.504], [-4.231, 11.123, -9.333], [0.039, 2.355, -9.217], [-0.365, 6.667, -9.23], [-0.031, 8.954, -7.927], [-4.469, 8.786, -7.914], [0.03, -0.038, -7.834], [0.004, 4.606, -7.736], [-2.234, 8.936, -6.376], [-6.702, 8.936, -6.376], [2.234, 4.468, -6.376], [-2.234, 4.468, -6.376], [-2.234, 6.702, -4.653], [-6.702, 6.702, -4.653], [2.234, 2.234, -4.653], [2.234, 6.702, -4.653], [0.0, 6.702, -2.929], [-4.468, 6.702, -2.929], [-4.468, 11.169, -2.929], [0.0, 2.234, -2.929], [0.0, 8.936, -1.464], [-4.468, 8.936, -1.464], [0.0, 0.0, -1.464], [0.0, 4.468, -1.464], [-2.234, 8.936, 0.0], [-6.702, 8.936, 0.0], [2.234, 4.468, 0.0], [-2.234, 4.468, 0.0], [-2.234, 6.702, 1.724], [-6.702, 6.702, 1.724], [2.234, 2.234, 1.724], [2.234, 6.702, 1.724], [0.0, 6.702, 3.447], [-4.468, 6.702, 3.447], [-4.468, 11.169, 3.447], [0.0, 2.234, 3.447], [0.0, 8.936, 4.912], [-4.468, 8.936, 4.912], [0.0, 0.0, 4.912], [0.0, 4.468, 4.912], [-2.234, 8.936, 6.376], [-6.702, 8.936, 6.376], [2.234, 4.468, 6.376], [-2.234, 4.468, 6.376], [-2.171, 6.702, 8.079], [-6.744, 6.705, 8.096], [2.272, 2.223, 8.074], [2.202, 6.712, 8.025], [-0.031, 2.255, 9.711], [0.059, 6.565, 9.842], [-4.45, 6.666, 9.813], [-4.493, 11.219, 9.948], [-4.22, 4.387, 11.141], [-4.675, 8.844, 11.252], [4.175, 4.621, 11.278], [0.14, 4.348, 11.325], [-6.988, 9.451, 12.565], [-2.033, 8.729, 12.577], [-2.09, 3.977, 12.681], [2.205, 4.439, 13.306], [-3.724, 10.597, 13.554], [-4.704, 9.455, 14.827], [-7.035, 7.104, 14.859], [-0.455, 5.013, 14.911], [-6.197, 10.842, 14.962], [-8.446, 8.624, 14.962], [-2.315, 2.458, 14.976], [-5.644, 5.71, 15.012], [-3.18, 7.899, 15.039], [-1.748, 6.412, 15.034], [-1.396, 3.754, 16.256], [0.863, 6.012, 16.262], [-4.38, 6.737, 16.282], [-7.385, 9.785, 16.286], [-5.156, 12.032, 16.33], [-5.854, 8.268, 16.361], [-2.107, 8.994, 16.376], [-3.65, 10.511, 16.476], [-2.822, 5.356, 16.517], [-0.692, 7.433, 16.524], [2.325, 4.537, 16.586], [0.076, 2.288, 16.614], [1.21, 3.422, 17.938], [-1.028, 1.18, 17.944], [-4.755, 9.37, 17.93], [-3.989, 4.162, 17.913], [-1.761, 6.391, 17.959], [-6.974, 7.152, 17.934], [-5.488, 5.651, 17.962], [-2.528, 2.692, 17.972], [-6.223, 10.859, 17.97], [-8.461, 8.614, 17.974], [-0.264, 4.894, 17.997], [-3.272, 7.916, 18.011], [0.094, 2.296, 19.531], [-5.867, 8.259, 19.471], [-2.882, 5.281, 19.51], [2.332, 4.538, 19.531], [-3.626, 10.499, 19.488], [-0.644, 7.516, 19.516], [-2.136, 9.003, 19.477], [0.842, 6.023, 19.473], [-5.119, 11.98, 19.476], [-4.371, 6.77, 19.474], [-1.393, 3.789, 19.474], [-7.351, 9.748, 19.473], [-8.462, 8.626, 21.023], [-5.488, 5.657, 21.02], [-2.509, 2.678, 21.029], [-6.231, 10.857, 21.024], [-3.256, 7.888, 21.025], [-0.279, 4.91, 21.028], [-1.761, 6.4, 21.028], [1.215, 3.416, 21.027], [-4.743, 9.374, 21.023], [-3.997, 4.164, 21.025], [-1.021, 1.18, 21.028], [-6.978, 7.138, 21.021], [-3.628, 10.494, 22.522], [-0.641, 7.521, 22.536], [2.335, 4.534, 22.53], [-5.865, 8.259, 22.52], [-2.878, 5.279, 22.542], [0.096, 2.297, 22.523], [-1.389, 3.79, 22.575], [-7.352, 9.74, 22.573], [-4.37, 6.77, 22.569], [0.846, 6.025, 22.575], [-5.117, 11.975, 22.575], [-2.135, 9.005, 22.57]]}, "structure_relaxed_in_r2scan": {"lattice_angstrom": [[4.468, 4.468, 0.0], [-8.936, 8.936, 0.0], [2.568, 0.243, 41.887]], "species": ["Ti", "Ti", "Ti", "Ti", "Ti", "Ti", "C", "C", "C", "C", "C", "C", "Ti", "Ti", "Ti", "Ti", "Ti", "Ti", "C", "C", "C", "C", "C", "C", "Ti", "Ti", "Ti", "Ti", "C", "Ti", "Ti", "Te", "Te", "Te", "Cd", "Te", "Te", "Cd", "Cd", "Cd", "Te", "Te", "Te", "Te", "Zn", "Zn", "Zn", "Zn", "Te", "Te", "Te", "Te", "Cd", "Cd", "Cd", "Cd", "Te", "Te", "Te", "Te", "Zn", "Zn", "Zn", "Zn", "Te", "Te", "Te", "Te", "Cd", "Cd", "Cd", "Cd", "Te", "Te", "Te", "Te", "Zn", "Zn", "Zn", "Zn", "Te", "Te", "Te", "Te", "Cd", "Cd", "Cd", "Cd", "Te", "Te", "Te", "Te", "Zn", "Zn", "Zn", "Zn", "Te", "Te", "Te", "Te", "Ti", "C", "C", "Ti", "Ti", "Ti", "Ti", "Ti", "Ti", "C", "C", "C", "C", "C", "C", "Ti", "C", "Ti", "Ti", "Ti", "Ti", "Ti", "C", "C", "C", "C", "C", "C", "Ti", "Ti", "Ti", "Ti", "Ti", "Ti", "Ti", "Ti", "Ti", "Ti", "Ti", "Ti", "C", "C", "C", "C", "C", "C", "Ti", "Ti", "Ti", "Ti", "Ti", "Ti", "C", "C", "C", "C", "C", "C", "Ti", "Ti", "Ti", "Ti", "Ti", "Ti", "C", "C", "C", "C", "C", "C"], "cartesian_positions_angstrom": [[-5.836, 7.666, -17.887], [-2.828, 4.666, -17.88], [2.353, 3.907, -17.886], [-3.583, 9.866, -17.865], [0.126, 1.679, -17.874], [-0.628, 6.913, -17.848], [-2.089, 8.406, -17.778], [0.874, 5.409, -17.807], [-4.344, 6.15, -17.797], [-1.362, 3.17, -17.806], [-5.085, 11.37, -17.804], [-7.33, 9.126, -17.805], [1.981, 6.504, -16.478], [-6.216, 10.262, -16.457], [-3.987, 12.478, -16.441], [-0.247, 4.285, -16.46], [-3.241, 7.238, -16.415], [-0.921, 9.577, -16.378], [-4.723, 8.786, -16.231], [-1.715, 5.784, -16.235], [1.233, 2.781, -16.218], [-2.488, 10.992, -16.155], [0.518, 7.984, -16.134], [3.457, 5.042, -16.14], [-3.753, 9.957, -14.871], [-5.773, 7.626, -14.859], [2.318, 3.904, -14.845], [-2.912, 4.729, -14.836], [-4.341, 6.209, -14.83], [0.152, 1.668, -14.814], [-0.483, 6.729, -14.794], [-0.332, 4.175, -13.55], [-3.031, 7.475, -13.51], [-6.191, 10.186, -13.414], [-3.672, 12.282, -13.244], [0.299, 8.24, -12.571], [3.155, 4.995, -12.401], [-6.418, 6.577, -11.346], [2.374, 2.703, -10.664], [1.996, 6.99, -10.599], [-4.301, 6.661, -9.491], [-4.228, 11.109, -9.297], [0.007, 2.36, -9.232], [-0.344, 6.671, -9.221], [-0.027, 8.962, -7.929], [-4.476, 8.769, -7.901], [0.027, -0.037, -7.844], [0.005, 4.602, -7.74], [-2.234, 8.936, -6.376], [-6.702, 8.936, -6.376], [2.234, 4.468, -6.376], [-2.234, 4.468, -6.376], [-2.234, 6.702, -4.653], [-6.702, 6.702, -4.653], [2.234, 2.234, -4.653], [2.234, 6.702, -4.653], [0.0, 6.702, -2.929], [-4.468, 6.702, -2.929], [-4.468, 11.169, -2.929], [0.0, 2.234, -2.929], [0.0, 8.936, -1.464], [-4.468, 8.936, -1.464], [0.0, 0.0, -1.464], [0.0, 4.468, -1.464], [-2.234, 8.936, 0.0], [-6.702, 8.936, 0.0], [2.234, 4.468, 0.0], [-2.234, 4.468, 0.0], [-2.234, 6.702, 1.724], [-6.702, 6.702, 1.724], [2.234, 2.234, 1.724], [2.234, 6.702, 1.724], [0.0, 6.702, 3.447], [-4.468, 6.702, 3.447], [-4.468, 11.169, 3.447], [0.0, 2.234, 3.447], [0.0, 8.936, 4.912], [-4.468, 8.936, 4.912], [0.0, 0.0, 4.912], [0.0, 4.468, 4.912], [-2.234, 8.936, 6.376], [-6.702, 8.936, 6.376], [2.234, 4.468, 6.376], [-2.234, 4.468, 6.376], [-2.162, 6.7, 8.092], [-6.767, 6.707, 8.123], [2.295, 2.223, 8.094], [2.192, 6.712, 8.04], [-0.017, 2.277, 9.689], [0.062, 6.594, 9.861], [-4.446, 6.646, 9.79], [-4.491, 11.233, 9.981], [-4.203, 4.412, 11.187], [-4.638, 8.802, 11.272], [4.218, 4.672, 11.308], [0.154, 4.343, 11.351], [-6.913, 9.452, 12.575], [-2.054, 8.702, 12.578], [-2.072, 4.07, 12.691], [2.224, 4.505, 13.327], [-3.774, 10.571, 13.531], [-4.705, 9.436, 14.865], [-7.04, 7.067, 14.884], [-0.421, 5.003, 14.934], [-6.193, 10.851, 14.958], [-8.457, 8.589, 14.946], [-2.372, 2.512, 14.972], [-5.619, 5.701, 15.006], [-3.195, 7.882, 15.053], [-1.763, 6.395, 15.073], [-1.392, 3.761, 16.261], [0.852, 6.01, 16.27], [-4.395, 6.731, 16.285], [-7.389, 9.779, 16.26], [-5.153, 12.026, 16.335], [-5.868, 8.265, 16.382], [-2.112, 8.996, 16.367], [-3.651, 10.495, 16.484], [-2.837, 5.344, 16.519], [-0.686, 7.453, 16.52], [2.328, 4.537, 16.591], [0.072, 2.283, 16.592], [1.201, 3.418, 17.918], [-1.033, 1.184, 17.928], [-4.754, 9.374, 17.926], [-3.994, 4.154, 17.931], [-1.768, 6.395, 17.948], [-6.992, 7.148, 17.938], [-5.492, 5.652, 17.986], [-2.534, 2.697, 17.997], [-6.236, 10.852, 17.988], [-8.46, 8.611, 17.988], [-0.273, 4.894, 18.027], [-3.278, 7.908, 18.035], [0.086, 2.296, 19.525], [-5.875, 8.254, 19.47], [-2.891, 5.277, 19.511], [2.326, 4.54, 19.526], [-3.629, 10.497, 19.485], [-0.649, 7.52, 19.51], [-2.146, 9.001, 19.456], [0.833, 6.023, 19.46], [-5.126, 11.98, 19.453], [-4.376, 6.771, 19.457], [-1.399, 3.794, 19.462], [-7.356, 9.748, 19.452], [-8.472, 8.627, 21.002], [-5.493, 5.656, 21.014], [-2.516, 2.678, 21.018], [-6.239, 10.859, 20.998], [-3.264, 7.888, 21.011], [-0.283, 4.912, 21.012], [-1.768, 6.399, 21.012], [1.207, 3.419, 21.003], [-4.751, 9.377, 21.001], [-4.005, 4.166, 21.014], [-1.03, 1.184, 21.003], [-6.986, 7.14, 20.997], [-3.634, 10.493, 22.48], [-0.649, 7.519, 22.501], [2.323, 4.535, 22.483], [-5.868, 8.257, 22.488], [-2.887, 5.28, 22.514], [0.086, 2.301, 22.485], [-1.399, 3.793, 22.549], [-7.36, 9.742, 22.539], [-4.379, 6.77, 22.541], [0.838, 6.028, 22.546], [-5.125, 11.981, 22.537], [-2.141, 9.006, 22.544]]}}], "notes_on_the_results": {"notes": ["in cells 1, 2 and 3 the two interfaces together are rich in the semiconductor's anions, as the search could choose among a face's endings and add atoms; a real contact with fewer to draw on could have another barrier", "at electron barriers under 0.16 eV the Fermi level is inside r²SCAN's own conduction band, whose electrons may hold the barrier up", "the search could add or remove atoms at the chemical potentials given, as if from a reservoir, and the interface energy includes what that gained; had the two crystals been their only source, with pure elements left over or the alloy's proportions shifted, the same cells would give 2.46 J/m², or less if those elements reacted in turn", "along (001) this ordered alloy is a stack of pure planes, and the search tried only three of each face's four endings, so which parent compound's layer meets the contact, and a surplus of up to a plane, may come from that limit or from only a slight preference"]}, "run_times": ["structure search with the learned potential PET-MAD, 4 runs (86 to 172 atoms): 529 to 974 s each on 16 vCPUs (AMD EPYC).", "r²SCAN relaxation in our DFT code, 3 runs (86 to 171 atoms): 133 to 386 s each on 16 vCPUs (AMD EPYC).", "r²SCAN single point in our DFT code (86 atoms): 287 s on 16 vCPUs (AMD EPYC).", "r²SCAN single point in our DFT code (171 atoms): 234 s on 60 vCPUs (AMD EPYC).", "r²SCAN single point in our DFT code (170 atoms): 309 s on 16 vCPUs (AMD EPYC)."]}